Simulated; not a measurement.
{"fragment": "cyclo[C(CH2CH3)(Si)CHCHCHCH]", "formula": "SiC7H9", "face": "CsCl-type RuSi(110)", "about": "Part of a network of reactions for the thermal atomic layer deposition of RuSi on itself. The slab was cut from the crystal at rev-vdW-DF2's lattice (a = 2.931 Å), and is 6.3 Å thick, with its lowest 50% of atoms held and Ru and Si outermost. In rev-vdW-DF2 it had the lowest surface energy of 8 endings of 5 low-index faces that aren't polar, each in its smallest cell, at chemical potentials midway between those of the film's equilibria with its two neighbouring solids. In rev-vdW-DF2's tests of this slab with Cl, CO and an adatom, a finer k-mesh than the energies' moved an energy of adsorption by up to 0.03 eV (1.5%), a wider cell (where the site was the same) by 0.02 eV (1.1%), and more held layers by 0.04 eV (2.2%), where the percentages are of those energies' mean size. The film is taken to be this form of the crystal, though it may grow in another, or be amorphous.", "method": "Plane-wave PAW DFT. rev-vdW-DF2 made the structures and vibrations, from starts that learned potentials proposed, and r²SCAN+rVV10, optB88-vdW and RPBE are single points on those structures. optB88-vdW is close kin to rev-vdW-DF2, so their agreement shows little, and RPBE has no dispersion, so it binds large fragments too weakly. A star marks what is adsorbed. Each fragment is alone in its cell on a clean face, where a film that grows is crowded and rough. Energies are electronic, with no zero-point energy unless they say so. The slab is Ru32Si32, with its lowest 32 atoms held, in a cell of 0.97 nm² by 25 Å, with a dipole correction. Its k-mesh is 2×2 shifted for structures and 3×3 for energies, which are extrapolated from a Gaussian smearing of 0.2 eV. Each energy had a search for lower electronic states. rev-vdW-DF2's also tested for a magnet, and the other methods have spin only where it found one. Free molecules and solids were relaxed in rev-vdW-DF2 too, in cells and meshes of their own, and each method has one cutoff for them and the slab. Atoms count as bonded within 1.22 times the sum of their covalent radii plus 0.1 Å, and hollows of different stacking aren't told apart. Wavenumbers are with the slab held still, so by the reduced mass the stretch of a bond to one of its atoms is too low, by up to about half where that atom is much the lighter.", "search": "The learned potential PET-MAD relaxed 112 starts, which were made by docking it at random sites. It then tried 96 changes to the lowest. Another learned potential relaxed 144 more starts. DFT relaxed 2 of the proposed structures.", "known_errors": ["Against 9 binding energies of H, O and small molecules on Ru, Rh and Ir, derived from measurements, the mean absolute error was 0.33 eV (29% of the mean size) in rev-vdW-DF2, 0.49 (43%) in r²SCAN+rVV10, 0.33 (29%) in optB88-vdW and 0.29 (25%) in RPBE. In rev-vdW-DF2, all of them were too strong. RPBE's error is mostly that of NH₃ and two alkanes, which it binds too weakly or not at all. In rev-vdW-DF2, 7 differences between them of over 0.2 eV (0.61 on average) were 25% off, and 100% had the right sign. So rev-vdW-DF2 missed our pass mark (0.2 eV and 25%, with differences under 50% off and 85% right in sign). Trends between faces are barely tested. No measured case had a halogen, a precursor or a large ligand, or was on Mo or a compound.", "A random 75 early fragments were searched again, about three times as hard and from another seed. In rev-vdW-DF2 that found a state over 0.1 eV lower (3% of a mean formation energy) in 6 of them, by at most 0.8 eV. The larger ones among them had had about 50 to 65 starts on PET-MAD, where later ones have 112."], "first_starts_that_became_something_else_on_PET-MAD": {"[CH3][CH2][C]12[CH][CH][CH][CH]1[Si]2*": 19, "[CH3][CH2][C]12[CH]3[CH][CH]4[CH]1[Si]432*": 10, "cyclo[C(CH2CH3)CH(Si)CHCHCH]*": 9, "[CH3][CH2][C]12[CH][CH][CH]3[CH]1[Si]32*": 8, "others": 9}, "formation_energy_eV": {"reaction": "7 CH4(g) + SiH4(g) → cyclo[C(CH2CH3)(Si)CHCHCHCH]* + 11.5 H2(g)", "rev-vdW-DF2": 5.82, "r²SCAN+rVV10": 6.78, "optB88-vdW": 6.08, "RPBE": 8.54, "range": "2.72 eV, 40% of their mean size (0.96 eV without RPBE)", "signs": "agree"}, "in_rev-vdW-DF2": {"bonded": "Si to 2 Ru and 1 Si; C to 1 Ru (×4)", "bonds_to_the_slab_Å": {"Si9–Ru(s)": [2.39, 2.39], "Si9–Si(s)": [2.44], "C10–Ru(s)": [2.32], "C12–Ru(s)": [2.27], "C14–Ru(s)": [2.27], "C16–Ru(s)": [2.32]}, "own_bonds_Å": {"C1–C5": 1.53, "C5–C8": 1.56, "C8–Si9": 1.98, "C8–C10": 1.53, "C10–C12": 1.42, "C12–C14": 1.49, "C8–C16": 1.53, "C14–C16": 1.42}, "bader_charge_e": 0.03, "bader_charges_e": {"C1": 0.02, "C5": 0.05, "C8": -0.54, "Si9": 0.83, "C10": -0.12, "C12": -0.13, "C14": -0.13, "C16": -0.12}, "work_function_eV": {"clean": 5.14, "with_it": 4.05}, "d_band_centre_of_the_bonded_atoms_when_clean_eV": -1.33, "largest_move_of_a_slab_atom_Å": 0.26, "wavenumbers_cm-1": "70 87 126 149 166 189 207 258 290 303 343 365 414 434 556 593 730 746 777 796 797 843 888 906 917 959 978 1017 1036 1052 1077 1116 1216 1255 1290 1296 1317 1363 1368 1426 1438 1448 2901 2924 2941 2991 3016 3072 3079 3089 3095", "poses_and_their_eV_above_it_on_the_structures_mesh": [["Si to 2 Ru and 1 Si; C to 1 Ru (×4)", 0.0], ["Si to 2 Ru and 1 Si; C to 1 Ru (×4)", 0.03]], "structure_Å": "C1 0.00 0.00 4.65; H2 -0.17 0.00 5.74; H3 0.94 0.53 4.46; H4 -0.81 0.60 4.19; C5 0.02 -1.43 4.11; H6 -0.93 -1.93 4.36; H7 0.82 -2.01 4.60; C8 0.23 -1.53 2.56; Si9 -1.23 -0.51 1.70; C10 0.26 -3.02 2.21; H11 -0.52 -3.67 2.60; C12 1.62 -3.45 2.13; H13 1.98 -4.41 2.49; C14 2.48 -2.23 2.13; H15 3.52 -2.27 2.48; C16 1.65 -1.09 2.22; H17 2.02 -0.13 2.59; Si(s) -0.03 -1.37 -0.24; Ru(s) -2.64 -1.32 -0.06; Ru(s) -0.95 1.08 -0.06; Ru(s) 0.77 -3.68 0.04; Ru(s) 2.42 -1.34 0.04"}, "run_times": ["a search for a fragment's poses with the learned potential PET-MAD (81 atoms): 577 s on 16 vCPUs (AMD EPYC).", "relaxations with a learned potential, and not DFT (81 atoms): 23 s on one shared H100.", "rev-vdW-DF2 relaxation of a slab, 3 runs (64 to 81 atoms): 22 to 95 s each on 16 vCPUs (AMD EPYC).", "rev-vdW-DF2 single point on a slab, with a search for lower electronic states, 3 runs (64 to 81 atoms): 13 to 164 s each on 16 vCPUs (AMD EPYC).", "r²SCAN+rVV10 single point on a slab, with a search for lower electronic states, 2 runs (64 to 81 atoms): 79 to 596 s each on 16 vCPUs (AMD EPYC, Intel Xeon).", "optB88-vdW single point on a slab, with a search for lower electronic states, 2 runs (64 to 81 atoms): 22 to 50 s each on 16 vCPUs (AMD EPYC).", "RPBE single point on a slab, with a search for lower electronic states, 2 runs (64 to 81 atoms): 19 to 21 s each on 16 vCPUs (AMD EPYC).", "rev-vdW-DF2 force constants of an adsorbate by finite differences in the DFT code, 3 runs (81 atoms): 568 to 655 s each on 16 vCPUs (Intel Xeon)."]}